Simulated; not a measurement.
{"formula": "AlTi4N3", "space_group": "P6_3/mmc", "property": "the elastic constants, and the bulk, shear and Young's moduli", "method": {"name": "small strains, starting from the crystal as relaxed in PBE", "program": "our DFT code", "run_in": "PBE", "as_run": ["Our DFT code strained the relaxed crystal, in PBE."], "in_general": "The cell is strained slightly along each independent direction, its atoms are relaxed, and the elastic constants are read from the stresses, in the ground state's own method and magnetic order. The moduli are Hill's means for a dense polycrystal at 0 K. They say how a perfect crystal gives at first, and nothing of when it yields or breaks. Our DFT code, VASP or ABINIT gives the forces and stresses, and our own scripts fit the constants to them. Outside our DFT code they also relax the atoms, and they correct VASP's stress for its cutoff."}, "notes": ["Our DFT code strained the relaxed crystal, in PBE."], "structure": {"cell": {"a": 2.993, "c": 23.47}, "sites": [["Al", "2c", "1/3", "2/3", 0.25], ["Ti", "4e", 0, 0, 0.1542], ["Ti", "4f", "1/3", "2/3", 0.0539], ["N", "2a", 0, 0, 0], ["N", "4f", "1/3", "2/3", 0.6055]], "relaxed_in": "PBE", "starting_structure": "a measured one from the Crystallography Open Database"}, "values": {"bulk_modulus_in_GPa": 198, "shear_modulus_in_GPa": 151, "Young's_modulus_in_GPa": 361}, "notes_on_the_results": {"notes": ["Elastic constants in GPa (atoms relaxed under strains of about 2%, x along a and y in the plane of a and b): C₁₁ = 405, C₁₂ = 101, C₁₃ = 102, C₃₃ = 363, C₄₄ = 157.", "A polycrystal, by Hill's mean: bulk modulus 198 GPa, shear modulus 151 GPa, Young's modulus 361 GPa, Poisson's ratio 0.20."]}, "run_times": {"this_calculation": ["Our DFT code, PBE relaxation in a fixed cell for the elastic constants, 4 runs (16 atoms, 1,587 k-points, 5 steps): 26 to 87 s each on 16 vCPUs, summing to 3.9 min."]}}